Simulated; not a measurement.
{"formula": "Rb2KNaH4", "space_group": "Cmcm", "property": "orbital make-up of the electronic states", "method": {"name": "r²SCAN, with Löwdin's projections of the states", "program": "our DFT code", "known_error": "In our tests on 61 crystals, our DFT code and VASP agreed within 0.05 eV on a centre and 1 point on a share nine times in ten, but another choice of orbitals often changes a share by 10 to 60% of itself, and typically moves a centre by 0.1 eV, or by 0.3 for an early metal's d and 0.7 for a metal's p."}, "notes": ["Our DFT code projects the states on free atoms' orbitals, made orthogonal by Löwdin's method, and our own script averages over energy, so counts and shares are approximate.", "A shell's centre is the mean energy of the middle 80% of its filled states, over all its element's atoms, and its marks are the means around their 10% and 90% points. Its count includes its share of the bonds, so a formally empty shell has one too.", "Energies are from the valence-band top, and states are counted down to −12 eV, or −17 for Rb 4p and K 3p. A shell may have gaps between its marks, so its centre is a mean and needn't be a level. Weight in a distant band can pull a mark far out, and the centre too.", "The shares of the highest filled and the lowest empty state are means over any states that are degenerate with them. Those within 0.3 eV can differ, since a flatter band nearby can outweigh that state.", "These states are calculated without spin–orbit coupling, which would split Rb 4p.", "The remaining notes are on the crystal's structure and ground state.", "The gap in r²SCAN is typically 20 to 30% too narrow, by our tests."], "caution": "Some of these results are doubtful; see the notes after them.", "values": {"filled_shells": {"Rb 4p": {"electrons_per_atom": 6.0, "centre_eV": -10.53, "lower_mark_eV": -10.8, "upper_mark_eV": -10.3}, "K 3p": {"electrons_per_atom": 6.0, "centre_eV": -13.76, "lower_mark_eV": -13.8, "upper_mark_eV": -13.7}, "H 1s": {"electrons_per_atom": 1.6, "centre_eV": -0.7, "lower_mark_eV": -1.5, "upper_mark_eV": -0.2}}, "shares_within_0.3_eV_of_the_valence_band_top_percent": {"H 1s": 88, "the rest": 12}, "shares_within_0.3_eV_of_the_conduction_band_bottom_percent": {"H 1s": 4, "the rest": 96}, "shares_of_the_highest_filled_state_percent": {"H 1s": 94, "the rest": 6}, "shares_of_the_lowest_empty_state_percent": {"the rest": 100}}, "structure": {"cell": {"a": 4.025, "b": 13.487, "c": 14.324}, "sites": [["Rb", "8f", 0, 0.3667, 0.0404], ["K", "4c", 0, 0.1206, 0.25], ["Na", "4c", 0, 0.8474, 0.25], ["H", "4a", 0, 0, 0], ["H", "4c", 0, 0.4376, 0.25], ["H", "8f", 0, 0.2656, 0.6368]], "relaxed_in": "r²SCAN", "starting_structure": "a calculated one from the Alexandria database"}, "ground_state": {"method": "r²SCAN", "program": "our DFT code", "energy_above_hull_meV_per_atom": 65, "magnetic_order": "none"}, "notes_on_the_results": {"notes": ["The highest energy at which Rb 4p holds most of the states is −10.25 eV, and the next band begins 7.90 eV above that. The highest energy at which K 3p holds most of the states is −13.65 eV, and the next band begins 2.75 eV above that.", "The rest of the states lies in shells that aren't named, such as most elements' outer s, or in no orbital, as between the atoms. At the conduction-band bottom it is so large that the named shells are a poor description. Most metals' empty p shells aren't projected on, so their neighbours' counts and shares take in part of that weight."]}, "run_times": {"this_property": ["Our DFT code, r²SCAN single point with density of states (16 atoms, 147 k-points, 900-point k-mesh for the density of states): 1.9 min on 16 vCPUs (Intel Xeon)."]}}